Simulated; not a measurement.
{"title": "On α-AlF₃(01-12) at its sixfold site, one Al atom takes 1 THF", "sort": "ligand addition", "process": "A model of a step in thermal atomic layer etching. Materials and reagents are varied systematically, so this pair needn't be a known or workable etch.", "surface": "α-AlF₃(01-12) at its sixfold site. The reacting atom is one of the top Al atoms, chosen for its bonds to F. It starts with 6 F as neighbours, of which 1 F is terminal.", "notation": "Each energy is that of its equation's right side less the left, so it's negative where energy is released. What isn't in square brackets is a gas. THF is tetrahydrofuran.", "series": [{"series": "On fluorides and fluorinated surfaces, a metal atom takes 1 THF", "what_changes": "the surface", "here": "α-AlF₃(01-12) at its sixfold site"}, {"series": "On surfaces of AlF₃, a metal atom takes 1 THF", "what_changes": "the face or the site", "here": "α-AlF₃(01-12) at its sixfold site"}, {"series": "On α-AlF₃(01-12) at its sixfold site, one Al atom takes 1 of a neutral base", "what_changes": "the ligand", "here": "THF"}, {"series": "On α-AlF₃(01-12) at its sixfold site, one Al atom takes one THF after another", "what_changes": "their number", "here": 1}], "method": {"slab": "The slab was cut from the crystal, at r²SCAN+rVV10's lattice, as a stoichiometric and nonpolar one whose ending the learned potential PET-MAD chose. Both its sides were relaxed in r²SCAN+rVV10 before its lowest atoms were held. For this record DFT relaxed all but the 56 held atoms of the slab's 192 (Al₄₈F₁₄₄), in a periodic cell of 13.87 by 13.87 Å at 88° (1.92 nm²) that is 30 Å high.", "dft": "Plane-wave PAW DFT in our DFT code, with a cutoff of 570 eV (around which the plane waves fade out), the Γ point alone, Gaussian smearing of 0.02 eV and a dipole correction. Each gas is one molecule in a box, at the same cutoff. Structures were converged on r²SCAN+rVV10's own forces, to 0.03 eV/Å unless a doubt says otherwise, by our optimiser, in which a learned potential only chooses the next point. Each energy is then a single point with a search for lower electronic states, magnetic ones included. The values in HSE06-D3(BJ), rev-vdW-DF2, RPBE and ωB97M-V are such single points on r²SCAN+rVV10's structures, and not those methods' own minima or saddles. RPBE has no dispersion term, so can put a state that dispersion binds, as it does a large adsorbed molecule, far too high.", "search": "Each changed surface was searched with the potential PET-MAD-S 1.6, learned from r²SCAN without spin, with D3(BJ) added, in 144 to 480 relaxations from random starts, short hot dynamics, ligands placed anew and hops of anions. Only forms in which every ligand is whole and bonded to the reacting atom, and no other metal atom has moved by over 1.6 Å, were counted. Those counts include a deeper search, from new starts and with more moves of anions, for the surface without its Al atom and 3 F. For the surface without its Al atom and 3 F, with its other metal atoms free to change sites, DFT also relaxed a form that was found from another start. The vacancy was also searched without the limit on moves. More starts were then made from these states' forms and their relatives' (with other ligands, or more or fewer, on this slab or a like one), and most were first relaxed and ranked with a second learned potential. Such a start led DFT to the given form of [the surface without its Al atom and 3 F, with its other metal atoms free to change sites]. This record's counts and times leave out that ranking, and the starts that weren't kept. Molecules' shapes and spins were searched with the learned potential OrbMol-v2. DFT relaxed the lowest one or few of each, and its own lowest is given. A lower form may exist.", "crystal": "The bulk crystal is AlF₃ in the space group R-3c, relaxed in r²SCAN+rVV10, with a 5×5×5 mesh of k-points."}, "known_errors": ["This sort of step hasn't been checked against measurements on surfaces.", "A search with twice the effort and another seed led DFT to a form of one of the changed surfaces over 0.1 eV lower in 11 of 46 repeated cases (by up to 1.33 eV). Those repeats were made without any deeper search. On halides, slabs with 1.5 to 2.1 times the atoms changed 12 cases' energies by 0.076 eV on average (2.1% of their mean size), and by at most 0.22. VASP, on the same structures and where it found the same total moments, changed 26 cases' energies by 0.035 eV on average (1.3% of their mean size), and by at most 0.18. A finer k-mesh changed 24 cases' energies by 0.007 eV on average (0.2% of their mean size), and by at most 0.08.", "With two or more ligands on the atom, one search alone can miss a far lower form. ", "Molecules and crystals passed our check of the changes between like cases, against measured or tabulated enthalpies, which include the vibrations that these energies lack. r²SCAN+rVV10's mean errors, with their shares of the enthalpies' mean size, were 0.17 eV (5%) for 19 sublimations of halides, 0.10 eV (9%) for 13 gaseous dimers and adducts, 0.31 eV (33%) for 9 gas reactions that each exchange two to four F for Cl (half of it from InF₃ alone) and 0.33 eV (35%) for 4 reactions that form gaseous acetylacetonates. In the first two groups its values mostly lie above the enthalpies. On r²SCAN+rVV10's structures the four shares were 4, 8, 50 and 52% in HSE06-D3(BJ); 11, 10, 39 and 46% in rev-vdW-DF2; 43, 42, 41 and 53% in RPBE; 4, 5, 35 and 24% in ωB97M-V.", "Energies are electronic ones, extrapolated to no smearing, with no zero-point, thermal or entropy terms and no spin–orbit coupling. They hold for this slab and coverage, and the slab's size wasn't varied for this case.", "These are differences between minima. No barrier was calculated, nor any decomposition of the ligands, and each gas is the one written molecule, though some would condense or form larger ones."], "values": [{"quantity": "energy to take up the last ligand", "definition": "[the starting surface] + THF → [the surface with 1 THF on its Al atom]", "eV": {"r²SCAN+rVV10": -1.86, "HSE06-D3(BJ)": -1.65, "rev-vdW-DF2": -1.6, "RPBE": -0.58, "ωB97M-V": -1.85}, "agreement": "The 4 methods with dispersion agree on the sign, and span 0.26 eV, or 14% of r²SCAN+rVV10's value. RPBE, without dispersion, has the same sign as r²SCAN+rVV10."}, {"quantity": "energy for the atom to leave with its ligands", "definition": "[the surface with 1 THF on its Al atom] → [the surface without its Al atom and 3 F] + AlF₃(THF)", "eV": {"r²SCAN+rVV10": 5.81, "HSE06-D3(BJ)": 5.27, "rev-vdW-DF2": 4.81, "RPBE": 2.66, "ωB97M-V": 5.63}, "agreement": "The 4 methods with dispersion agree on the sign, and span 1.00 eV, or 17% of r²SCAN+rVV10's value. RPBE, without dispersion, has the same sign as r²SCAN+rVV10."}, {"quantity": "energy for the atom to leave as its plain halide", "definition": "[the starting surface] → [the surface without its Al atom and 3 F] + AlF₃", "eV": {"r²SCAN+rVV10": 5.76, "HSE06-D3(BJ)": 5.3, "rev-vdW-DF2": 4.82, "RPBE": 3.32, "ωB97M-V": 5.52}, "agreement": "The 4 methods with dispersion agree on the sign, and span 0.94 eV, or 16% of r²SCAN+rVV10's value. RPBE, without dispersion, has the same sign as r²SCAN+rVV10."}, {"quantity": "energy of the whole removal from this site", "definition": "[the starting surface] + THF → [the surface without its Al atom and 3 F] + AlF₃(THF)", "eV": {"r²SCAN+rVV10": 3.95, "HSE06-D3(BJ)": 3.62, "rev-vdW-DF2": 3.21, "RPBE": 2.08, "ωB97M-V": 3.78}, "agreement": "The 4 methods with dispersion agree on the sign, and span 0.74 eV, or 19% of r²SCAN+rVV10's value. RPBE, without dispersion, has the same sign as r²SCAN+rVV10."}, {"quantity": "energy of the vacancy's healing", "definition": "[the surface without its Al atom and 3 F] → [the surface without its Al atom and 3 F, with its other metal atoms free to change sites]", "eV": {"r²SCAN+rVV10": -0.78, "HSE06-D3(BJ)": -0.61, "rev-vdW-DF2": -0.77, "RPBE": -0.86, "ωB97M-V": -0.8}, "agreement": "The 4 methods with dispersion agree on the sign, and span 0.19 eV, or 24% of r²SCAN+rVV10's value. RPBE, without dispersion, has the same sign as r²SCAN+rVV10."}, {"quantity": "energy of the whole removal from the bulk crystal", "definition": "[one Al atom's share of the bulk crystal] + THF → AlF₃(THF)", "eV": {"r²SCAN+rVV10": 1.62, "HSE06-D3(BJ)": 1.45, "rev-vdW-DF2": 1.23, "RPBE": 0.57, "ωB97M-V": 1.51}, "agreement": "The 4 methods with dispersion agree on the sign, and span 0.39 eV, or 24% of r²SCAN+rVV10's value. RPBE, without dispersion, has the same sign as r²SCAN+rVV10."}], "notes": ["In the search for the surface with 1 THF on its Al atom, the learned potential met a form 0.38 eV below its own lowest, in which a ligand was no longer bonded to the reacting atom, and which DFT didn't calculate. That form was passed over, so the state may be metastable.", "With 1 THF, 1 of the surface's own F has gone to a new site, and that state's energy includes this, on which the methods can differ much.", "The energies of leaving and removal are to the vacancy at the atom's own site. Adding the energy of healing gives them once its neighbours have moved."], "states": {"about": "All of these are r²SCAN+rVV10's, unless a key names another method. An atom's number is its place in the cell, and a bonded neighbour is any atom within about 1.3 times the sum of the covalent radii. A slab's gap and edges are those of the whole thin slab at its k-points, surface states and underside included, so they aren't the material's own. Where a molecule has no bound empty level, its LUMO is a state of its box. The dipole is the whole cell's, and is positive where its positive end is on top. Numbers differ from state to state. Positions are those of the reacting atom, its ligands and their bonded neighbours, or of the atoms around a vacancy, with the vacuum along +z.", "each": [{"state": "the starting surface", "formula": "Al₄₈F₁₄₄", "bonded_neighbours_Å": {"Al18": "F178 1.66, F65 1.84, F117 1.84, F105 1.85, F104 1.86, F61 1.90"}, "bonds_that_tie_it_to_the_surface_Å": {"Al18": [1.84, 1.84, 1.85, 1.86, 1.9]}, "bader_charges_e": {"Al18": 2.66}, "gap_eV": {"r²SCAN+rVV10": 6.76, "HSE06-D3(BJ)": 8.2}, "band_edges_from_the_vacuum_eV": {"r²SCAN+rVV10": {"highest_filled": -10.18, "lowest_empty": -3.42}, "HSE06-D3(BJ)": {"highest_filled": -11.37, "lowest_empty": -3.17}}, "dipole_e_Å": 0.0, "positions_Å": "Al18 10.82 0.39 14.92; F61 11.07 0.01 13.07; F65 12.62 0.09 15.10; F104 11.20 2.14 14.41; F105 9.06 0.62 14.42; F117 10.52 -1.41 15.13; F178 10.53 0.81 16.50"}, {"state": "the surface with 1 THF on its Al atom", "formula": "Al₄₈C₄H₈OF₁₄₄", "other_starts_relaxed_by_dft_lie_higher_by_eV": [0.04, 0.09], "bonded_neighbours_Å": {"Al18": "F104 1.76, F65 1.82, F105 1.82, F117 1.84, F61 1.86, O193 1.87"}, "bonds_that_tie_it_to_the_surface_Å": {"Al18": [1.76, 1.82, 1.82, 1.84, 1.86]}, "ligands'_bonds_to_metal_atoms_Å": ["THF: O193–Al18 1.87"], "rise_from_its_starting_place_Å": -0.06, "bader_charges_e": {"Al18": 2.65, "O193": -1.2, "sum over the ligands": 0.06}, "gap_eV": {"r²SCAN+rVV10": 6.01, "HSE06-D3(BJ)": 7.16}, "band_edges_from_the_vacuum_eV": {"r²SCAN+rVV10": {"highest_filled": -8.47, "lowest_empty": -2.45}, "HSE06-D3(BJ)": {"highest_filled": -9.37, "lowest_empty": -2.2}}, "dipole_e_Å": 1.08, "positions_Å": "Al18 10.87 0.36 14.85; F61 11.03 -0.09 13.06; F65 12.64 0.05 15.06; F104 11.18 2.02 14.34; F105 9.07 0.58 14.65; F117 10.55 -1.42 15.17; O193 10.73 0.69 16.69; C194 11.89 0.72 17.62; C195 11.26 0.89 18.98; C196 10.06 1.78 18.69; C197 9.53 1.23 17.38; H198 12.43 -0.21 17.48; H199 12.49 1.59 17.33; H200 11.96 1.35 19.68; H201 10.95 -0.08 19.38; H202 10.37 2.81 18.54; H203 9.30 1.74 19.47; H204 8.86 0.38 17.53; H205 9.09 1.99 16.75"}, {"state": "THF", "formula": "C₄H₈O", "bader_charges_e": {"O1": -1.09}}, {"state": "the surface without its Al atom and 3 F", "formula": "Al₄₇F₁₄₁", "other_starts_relaxed_by_dft_lie_higher_by_eV": [0.15, 0.2, 0.44], "bonded_neighbours_Å": {"F102": "Al17 1.64", "F60": "Al3 1.68", "F101": "Al16 1.64", "F114": "Al28 1.64", "F64": "Al46 1.64", "Al28": "F114 1.64, F96 1.77, F78 1.77, F134 1.78, F180 1.89", "Al16": "F101 1.64, F174 1.75, F99 1.76, F98 1.80, F100 1.91", "Al35": "F90 1.72, F100 1.73, F103 1.73, F145 1.81, F176 1.81"}, "gap_eV": {"r²SCAN+rVV10": 6.41, "HSE06-D3(BJ)": 7.8}, "dipole_e_Å": 0.45, "positions_Å": "Al16 10.98 3.91 14.67; Al28 10.68 -3.07 14.68; Al35 7.49 3.81 14.68; F60 11.13 -0.07 12.99; F64 13.54 -0.17 16.00; F101 11.34 2.49 15.40; F102 8.86 0.47 15.27; F114 10.93 -2.30 16.10"}, {"state": "AlF₃(THF)", "formula": "AlC₄H₈OF₃", "bonded_neighbours_Å": {"Al1": "F3 1.65, F4 1.65, F2 1.66, O5 1.87"}, "bader_charges_e": {"Al1": 2.61, "F2": -0.88, "F3": -0.88, "F4": -0.88, "O5": -1.19}, "homo_lumo_gap_eV": {"r²SCAN+rVV10": 7.76, "HSE06-D3(BJ)": 8.3}, "positions_Å": "Al1 7.02 8.85 8.48; F2 6.71 7.23 8.68; F3 6.36 9.52 7.12; F4 7.06 9.73 9.88; O5 8.84 8.81 8.04; C6 9.24 8.17 6.78; C7 10.34 7.21 7.18; C8 11.00 7.93 8.36; C9 9.80 8.48 9.10; H10 8.36 7.70 6.35; H11 9.59 8.97 6.12; H12 11.02 7.01 6.36; H13 9.90 6.26 7.51; H14 11.64 8.74 8.00; H15 11.59 7.27 8.98; H16 9.34 7.74 9.75; H17 9.98 9.40 9.66"}, {"state": "AlF₃", "formula": "AlF₃", "bonded_neighbours_Å": {"Al1": "F4 1.63, F3 1.63, F2 1.63"}, "bader_charges_e": {"Al1": 2.6, "F4": -0.87}}, {"state": "the surface without its Al atom and 3 F, with its other metal atoms free to change sites", "formula": "Al₄₇F₁₄₁", "other_starts_relaxed_by_dft_lie_higher_by_eV": [0.31, 0.48, 0.61, 0.78, 0.84], "bonded_neighbours_Å": {"F64": "Al46 1.63", "Al46": "F64 1.63, F144 1.77, F167 1.80, F103 1.81, F60 1.89", "F103": "Al16 1.78, Al46 1.81", "F60": "Al3 1.78, Al46 1.89", "F115": "Al28 1.64", "Al47": "F173 1.66, F157 1.76, F78 1.77, F164 1.79, F169 1.84", "Al17": "F149 1.77, F105 1.78, F104 1.82, F143 1.90, F136 1.93, F150 1.97", "Al34": "F177 1.63, F175 1.81, F162 1.82, F180 1.83, F149 1.84"}, "gap_eV": {"r²SCAN+rVV10": 6.68, "HSE06-D3(BJ)": 8.1}, "dipole_e_Å": 0.27}]}, "run_times": ["r²SCAN+rVV10 relaxation in our DFT code, with the learned potential PET-MAD choosing the steps, 14 runs (188 to 205 atoms): 61 to 454 s each on 16 vCPUs (AMD EPYC, AMD EPYC 9755, Intel Xeon).", "r²SCAN+rVV10 single point in our DFT code, with a search for lower electronic states, 14 runs (188 to 205 atoms): 74 to 353 s each on 16 vCPUs (AMD EPYC, AMD EPYC 9755, Intel Xeon, Intel Xeon 6975P-C).", "search for low forms with the learned potential PET-MAD and D3(BJ), 5 runs (188 to 205 atoms): 3,324 to 5,615 s each on 16 vCPUs (AMD EPYC).", "search for low forms with the learned potential PET-MAD and D3(BJ) (192 atoms): 3,108 s on 32 vCPUs (Intel Xeon).", "rev-vdW-DF2 single point in our DFT code, with a search for lower electronic states, 4 runs (188 to 205 atoms): 55 to 153 s each on 16 vCPUs (AMD EPYC, AMD EPYC 9755, Intel Xeon 6975P-C).", "RPBE single point in our DFT code, with a search for lower electronic states, 4 runs (188 to 205 atoms): 40 to 156 s each on 16 vCPUs (AMD EPYC, AMD EPYC 9755, Intel Xeon).", "HSE06-D3(BJ) single point in our DFT code, with a search for lower electronic states (192 atoms): 16 s on one H200.", "ωB97M-V single point in our DFT code, with a search for lower electronic states (192 atoms): 45 s on one H200.", "HSE06-D3(BJ) single point in our DFT code, with a search for lower electronic states, 3 runs (188 to 205 atoms): 20 to 25 s each on one H100.", "ωB97M-V single point in our DFT code, with a search for lower electronic states, 3 runs (188 to 205 atoms): 45 to 51 s each on one H100.", "search for a molecule's low forms with the learned potential OrbMol-v2, 3 runs (4 to 17 atoms): 20 to 36 s each on 8 vCPUs (AMD EPYC, Intel Xeon).", "r²SCAN+rVV10 relaxation of a molecule in our DFT code, with the learned potential OrbMol-v2 choosing the steps, 3 runs (4 to 17 atoms): 13 to 40 s each on 16 vCPUs (AMD EPYC, Intel Xeon).", "r²SCAN+rVV10 single point of a molecule in our DFT code, with a search for lower electronic states, 3 runs (4 to 17 atoms): 29 to 104 s each on 8 vCPUs (AMD EPYC, Intel Xeon).", "rev-vdW-DF2 single point of a molecule in our DFT code, with a search for lower electronic states, 3 runs (4 to 17 atoms): 18 to 68 s each on 8 vCPUs (AMD EPYC, Intel Xeon).", "RPBE single point of a molecule in our DFT code, with a search for lower electronic states, 3 runs (4 to 17 atoms): 10 to 37 s each on 8 vCPUs (AMD EPYC, Intel Xeon).", "HSE06-D3(BJ) single point of a molecule in our DFT code, with a search for lower electronic states, 2 runs (4 to 13 atoms): 20 to 38 s each on 8 vCPUs (AMD EPYC).", "a run of our DFT code that needed more memory (13 atoms): 41 s on 8 vCPUs (AMD EPYC).", "ωB97M-V single point of a molecule in our DFT code, with a search for lower electronic states (13 atoms): 18 s on one H200.", "HSE06-D3(BJ) single point of a molecule in our DFT code, with a search for lower electronic states (17 atoms): 40 s on 16 vCPUs (AMD EPYC).", "ωB97M-V single point of a molecule in our DFT code, with a search for lower electronic states (17 atoms): 129 s on 16 vCPUs (AMD EPYC).", "ωB97M-V single point of a molecule in our DFT code, with a search for lower electronic states (4 atoms): 63 s on 8 vCPUs (AMD EPYC).", "r²SCAN+rVV10 single point of the bulk crystal in our DFT code, with a search for lower electronic states (8 atoms): 4 s on 16 vCPUs (AMD EPYC).", "rev-vdW-DF2 single point of the bulk crystal in our DFT code, with a search for lower electronic states (8 atoms): 4 s on 16 vCPUs (AMD EPYC).", "RPBE single point of the bulk crystal in our DFT code, with a search for lower electronic states (8 atoms): 3 s on 16 vCPUs (AMD EPYC).", "HSE06-D3(BJ) single point of the bulk crystal in our DFT code, with a search for lower electronic states (8 atoms): 42 s on 16 vCPUs (AMD EPYC).", "ωB97M-V single point of the bulk crystal in our DFT code, with a search for lower electronic states (8 atoms): 23 s on one H200."]}